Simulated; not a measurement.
{"formula": "Tl3IClF", "space_group": "P2_1/m", "property": "electric field gradients and quadrupole couplings", "method": {"name": "r²SCAN+rVV10", "program": "dft", "known_error": "In our tests on 74 crystals, 83 quadrupole couplings of various elements lay typically 10% from the measured ones, and within 25% four times in five, though small ones can be far off."}, "notes": ["The gradients are for atoms at rest. Vzz is the tensor's principal value of largest size. A coupling is the size of eQVzz/h, for the isotope's tabulated quadrupole moment Q (Stone, IAEA, INDC(NDS)-0833, 2021). A site's number counts its element's sites in the structure's order.", "Spin–orbit coupling is left out, which can move the gradients at and beside Tl and I. In our tests it moved some heavy elements' by next to nothing, and Bi's in Bi₂Se₃ by over half.", "We haven't compared a gradient at Tl1, Tl2 and Tl3 with measurement, so the known error doesn't cover it.", "The remaining notes are on the crystal's structure and ground state.", "Without spin–orbit coupling, the gap in r²SCAN+rVV10 of a halide of Tl or Pb is typically about 10% too narrow.", "With spin–orbit coupling a gap in r²SCAN+rVV10 is usually too narrow, so it needn't be nearer the real one than the gap without."], "caution": "Some of these results are doubtful; see the notes after them.", "structure": {"cell": {"a": 8.172, "b": 4.75, "c": 9.623, "beta": 106.1}, "sites": [["Tl", "2e", -0.0334, 0.25, 0.2844], ["Tl", "2e", 0.3047, 0.25, 0.9418], ["Tl", "2e", 0.5289, 0.25, 0.3714], ["I", "2e", 0.7729, 0.25, 0.807], ["Cl", "2e", 0.2051, 0.25, 0.578], ["F", "2e", 0.5824, 0.25, 0.1318]], "relaxed_in": "r²SCAN+rVV10", "starting_structure": "a calculated one from the Alexandria database"}, "values": {"sites": {"Tl1": {"Vzz_1e21_V_per_m2": -2.64, "asymmetry": 0.41}, "Tl2": {"Vzz_1e21_V_per_m2": 7.63, "asymmetry": 0.85}, "Tl3": {"Vzz_1e21_V_per_m2": -8.42, "asymmetry": 0.3}, "I": {"Vzz_1e21_V_per_m2": -5.22, "asymmetry": 0.9, "isotope": "127I", "quadrupole_coupling_size_MHz": 86.9, "highest_NQR_line_MHz": 23.3}, "Cl": {"Vzz_1e21_V_per_m2": -1.23, "asymmetry": 0.58, "Vzz_axis": "at 81° to its shortest bond (to Tl)", "isotope": "35Cl", "quadrupole_coupling_size_MHz": 2.44, "highest_NQR_line_MHz": 1.29}, "F": {"Vzz_1e21_V_per_m2": 1.79, "asymmetry": 0.31}}}, "ground_state": {"method": "r²SCAN+rVV10", "program": "dft", "energy_above_hull_meV_per_atom": 10, "magnetic_order": "none"}, "notes_on_the_results": {"notes": ["By Löwdin's projections, Cl's p orbital along the axis of Vzz holds 1.83 electrons, and the two across it 1.80 each on average. These counts move charge from anions to cations, so they compare only between sites with like neighbours, and to about 0.03 electron. In our tests an imbalance of under 0.2 electron followed the gradient poorly.", "Where the asymmetry is near 1, Vzz's sign and axis say little."]}, "run_times": {"this_property": ["r²SCAN+rVV10 single point with electric field gradients (12 atoms, 120 k-points): 16 s on 16 vCPUs (Intel Xeon).", "r²SCAN+rVV10 single point (12 atoms, 120 k-points): 18 s on 16 vCPUs (Intel Xeon).", "Together these used 9.1 vCPU-minutes."]}}